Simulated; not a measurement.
{"formula": "Sr2CaO3", "space_group": "P-3m1", "property": "relaxed structure and formation energy", "method": {"name": "r²SCAN", "program": "dft", "known_error": "On oxides and halides in our tests, it missed measured formation enthalpies by 0.07 eV per atom and volumes by 1% on average. Its competing phases and elements may have used one too. Put on one zero, their energies agreed within 0.13 meV per atom in nine of ten, but about one magnetic run in fifty ended in another state."}, "notes": ["A learned potential took the relaxation's first steps, and DFT finished it. No distortion of lower symmetry was looked for, except any that an order of spins or orbitals brings, so the crystal may be unstable against one.", "The hull is built from a list of measured and predicted phases of these elements, in the same method. Most of those were relaxed by a learned potential and then loosely by DFT, which in a few left the potential's cell as it was.", "A label such as O1 counts that element's sites, in the structure's order.", "The formation energy is relative to fcc Sr (ferromagnetic in r²SCAN, unlike the real metal; the moments lower that metal by about 8 meV per Sr atom), fcc Ca and O₂ molecules.", "Our list of phases has no other structure of this formula, so none was compared.", "The gap in r²SCAN is typically 20 to 30% too narrow, by our tests."], "structure": {"cell": {"a": 3.561, "c": 8.746}, "sites": [["Sr", "2d", "1/3", "2/3", 0.327], ["Ca", "1a", 0, 0, 0], ["O", "1b", 0, 0, 0.5], ["O", "2d", "1/3", "2/3", 0.8459]], "relaxed_in": "r²SCAN", "before_relaxation": {"source": "a calculated one from the Open Quantum Materials Database", "space_group": "P-3m1", "cell": {"a": 3.548, "c": 8.712}, "sites": [["Sr", "2d", "1/3", "2/3", 0.3268], ["Ca", "1a", 0, 0, 0], ["O", "1b", 0, 0, 0.5], ["O", "2d", "1/3", "2/3", 0.8466]]}}, "values": {"formation_energy_eV_per_atom": -3.032, "energy_above_hull_meV_per_atom": 25, "cohesive_energy_eV_per_atom": 5.4, "band_gap_eV": 3.85, "gap_is_direct": false, "least_direct_gap_eV": 4.02, "density_g_per_cm3": 4.55, "volume_Å3_per_atom": 16.01, "magnetic_order": "none", "dimensions_of_bonding": 3, "is_polar": false, "nearest_neighbours_Å": {"Ca–O": 2.46, "Sr–O": 2.55}, "neighbours": {"Sr": "6 O at 2.55 Å [SrO₆ octahedron]", "Ca": "6 O at 2.46 Å [CaO₆ octahedron]", "O1": "6 Sr at 2.55 Å", "O2": "3 Ca at 2.46 Å and 3 Sr at 2.55 Å"}, "shortest_distances_of_other_pairs_Å": {"Sr–Ca": 3.52, "Sr–Sr": 3.56, "Ca–Ca": 3.56}, "lowest_mixture_of_other_formulas": [{"formula": "SrO", "space_group": "Fm-3m", "share_of_atoms": 0.667, "formation_energy_eV_per_atom": -2.976, "structure_is_from": "the Materials Project"}, {"formula": "CaO", "space_group": "Fm-3m", "share_of_atoms": 0.333, "formation_energy_eV_per_atom": -3.219, "structure_is_from": "the Materials Project"}], "energy_above_that_mixture_meV_per_atom": 25}, "notes_on_the_results": {"notes": ["Through its 6 O, Sr shares edges with 9 Sr and 3 Ca, and corners with 3 Sr (Sr–O–Sr 180°) and 3 Ca. Through its 6 O, Ca shares edges with 6 Sr and 6 Ca, and corners with 6 Sr.", "The relaxed crystal is itself among the listed phases, one from OQMD.", "No moments survive from a start with parallel spins.", "The band gap is indirect, from Γ to M. The least direct gap lies at M."]}, "run_times": {"relaxation_and_ground_state": ["The learned potential PET-MAD, first guess at the structure, which DFT may not use (6 atoms): 12 s on 4 vCPUs (AMD EPYC).", "r²SCAN single point, 2 runs (6 atoms): 5 s (144 k-points, spin-polarised) and 6 s (540 k-points) on 4 vCPUs (AMD EPYC).", "r²SCAN relaxation (6 atoms, 144 k-points, 5 steps): 6 s on 4 vCPUs (AMD EPYC).", "r²SCAN single point with band energies, 2 runs (6 atoms, 144 k-points): 4 s (bands at 8 k-points) and 6 s (bands at 69 k-points) on 4 vCPUs (AMD EPYC).", "Together these used 2.6 vCPU-minutes."]}}